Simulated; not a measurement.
{"formula": "Y7Au2Se2", "space_group": "Imm2", "property": "plasma frequency and Fermi velocity", "method": {"name": "r²SCAN", "program": "The DFT code and BoltzTraP2 26.3.1", "known_error": "In our tests on 28 metals, its plasma frequencies missed the measured ones by 13% in the median and were mostly too high, most of all in the magnets Fe and FeSn, at 1.7 and 2.6 times the measured."}, "notes": ["BoltzTraP2 interpolated the bands from 920 irreducible k-points. The sums over the Fermi surface are at 300 K, without spin–orbit coupling. The plasma frequency is Drude's, unscreened. All electrons are taken to have one mean free path λ, which isn't calculated. Correlations that make electrons heavier are left out.", "These are the figures of the magnetic order that is given, and can change much with that order."], "caution": "The crystal's structure or ground state is in some doubt; see the notes after the results.", "structure": {"cell": {"a": 3.969, "b": 15.224, "c": 9.593}, "sites": [["Y", "2a", 0, 0, 0], ["Y", "4d", 0, 0.1172, 0.4054], ["Y", "4d", 0, 0.3165, 0.6122], ["Y", "4d", 0, 0.367, 0.2481], ["Au", "4d", 0, 0.2393, 0.9092], ["Se", "2a", 0, 0, 0.6563], ["Se", "2b", 0, 0.5, 0.7522]], "relaxed_in": "r²SCAN", "starting_structure": "a calculated one, made by putting other elements into a structure from the Materials Project or the Crystallography Open Database and relaxing it with the learned potential PET-OMat"}, "values": {"plasma_frequency_eV": 2.09, "rms_fermi_velocity_1e5_m_per_s": 2.87, "resistivity_times_mean_free_path_1e-16_ohm_m2": 34.9, "lowest_plasma_frequency_eV": 1.1, "highest_plasma_frequency_eV": 3.27, "resistivity_times_mean_free_path_along_best_axis_1e-16_ohm_m2": 15.3, "resistivity_times_mean_free_path_along_worst_axis_1e-16_ohm_m2": 97.8, "spin_polarisation_of_current_percent": 16}, "ground_state": {"method": "r²SCAN", "program": "dft", "energy_above_hull_meV_per_atom": 37, "magnetic_order": "ferromagnetic", "kind_of_order_is_decided_in_this_method": false}, "notes_on_the_results": {"notes": ["The plasma frequency is 3.27 eV along a, 1.11 along b and 1.10 along c, with a root mean square of 2.09.", "The resistivity times λ is 15.3 × 10⁻¹⁶ Ω m² along a, 95.3 along b and 97.8 along c, with a harmonic mean of 34.9.", "The mean plasma frequency is 1.60 eV for the majority spin and 1.35 eV for the minority spin, which add in squares. In these sums the two spins have 0.35 and 0.18 states per eV and atom, with root-mean-square velocities of 2.69 and 3.18 × 10⁵ m/s. With one relaxation time, the current's spin polarisation is 16%, in favour of the majority spin.", "The remaining notes are on the crystal's structure and ground state.", "The magnetic order is undecided, since the lowest states are too close to rank with confidence. DFT often gives a metal weak moments that the real one lacks, so this one's may not be real."]}, "run_times": {"this_property": ["r²SCAN single point with band energies, 7 runs (11 atoms, 320 k-points, spin-polarised): from 72 s (bands at 54 k-points) to 3.2 min (bands at 920 k-points) on 16 vCPUs (AMD EPYC), summing to 13 min.", "BoltzTraP2, band interpolation and Boltzmann transport, 4 runs (11 atoms, 15 bands): from 4 s (54 irreducible k-points) to 11 s (920 irreducible k-points) on 4 vCPUs (AMD EPYC), summing to 24 s.", "Together these used 3.6 vCPU-hours."]}}